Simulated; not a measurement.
{"formula": "CuScSnSeS2", "space_group": "Cmcm", "property": "surface energy and band edges", "of": {"face": "(1 0 0)", "termination": "Cu0.5S (out of CuScSnSeS2), with Cu0.5ScSnSeS (out of CuScSnSeS2) at 1.90 Å and CuScSnSeS2 at 3.80 Å beneath it as cut"}, "method": {"name": "r²SCAN on a slab", "program": "dft"}, "notes": ["The cut isn't flat, but goes round some atoms.", "The slab is bare and stoichiometric. A learned potential (PET-OMat) chose its cut and starting positions, from which r²SCAN relaxed it, with its middle held.", "The values leave out spin–orbit coupling.", "The remaining notes are on the crystal's structure and ground state.", "r²SCAN puts Cu's and Ag's filled d levels too high, so such a compound's gap is typically 0.6 to 1.1 eV too narrow, and can close."], "caution": "Some of these results are doubtful; see the notes after them.", "structure": {"cell": {"a": 3.803, "b": 12.922, "c": 10.065}, "sites": [["Cu", "4c", 0, 0.4658, 0.25], ["Sc", "4a", 0, 0, 0], ["Sn", "4c", 0, 0.7689, 0.25], ["Se", "4c", 0, 0.086, 0.25], ["S", "8f", 0, 0.3691, 0.0615]], "relaxed_in": "r²SCAN", "starting_structure": "a calculated one from the Open Quantum Materials Database", "slab": {"atoms": 108, "thickness_A": 17.1, "surface_cell": {"a": 10.06, "b": 12.92, "gamma": 90.0}}}, "values": {"surface_energy_J_per_m2": null, "ionisation_energy_eV": null, "electron_affinity_eV": null}, "ground_state": {"method": "r²SCAN", "program": "dft", "energy_above_hull_meV_per_atom": 102, "magnetic_order": "none"}, "notes_on_the_results": {"notes": ["More than 3.5 Å below the face, neighbouring atoms move 0.8 Å against each other as the slab relaxes, so it may no longer be a piece of this crystal. So its figures are unreliable, and none is given as a value.", "The cut breaks 6.2 Sc–S (2.62 Å), 6.2 Sn–S (2.98 Å), 3.1 Cu–Se (2.46 Å) and 3.1 Sn–Se (3.03 Å) bonds per nm², besides 6.2 Cu–Sc (3.18 Å) and 3.1 Cu–Sn (3.18 Å) contacts, for the two new faces together."], "on_the_method": {"known_error": "None applies, since it gives no value."}}, "run_times": {"this_property": ["The learned potential PET-OMat, first guess at the structure, which DFT may not use (12 atoms): 11 s on 4 vCPUs (AMD EPYC).", "The learned potential PET-OMat, screening and relaxations of candidate slabs, 3 runs (at most 128 atoms): from 99 s (1 face) to 8.0 min (14 faces) on 16 vCPUs (AMD EPYC), summing to 12 min.", "r²SCAN relaxation in a fixed cell, 8 runs (cell with vacuum): from 16 s (36 atoms, 18 k-points, 6 steps) to 2.8 min (72 atoms, 6 k-points, 7 steps) on 16 vCPUs, summing to 12 min.", "r²SCAN single point, 5 runs: from 10 s (12 atoms, 162 k-points) to 26 s (24 atoms, 24 k-points, cell with vacuum) on 4 vCPUs (AMD EPYC), summing to 74 s.", "r²SCAN single point, 8 runs (cell with vacuum): from 10 s (36 atoms, 24 k-points) to 64 s (72 atoms, 12 k-points) on 16 vCPUs, summing to 5.1 min.", "r²SCAN single point with band energies, 4 runs (cell with vacuum): from 23 s (36 atoms, 24 k-points, bands at 21 k-points) to 1.9 min (72 atoms, 12 k-points, bands at 14 k-points) on 16 vCPUs, summing to 5.7 min.", "r²SCAN single point with band energies (12 atoms, 96 k-points, bands at 1 k-point): 8 s on 4 vCPUs (AMD EPYC).", "HSE06 single point with band energies (12 atoms, 96 k-points, bands at 3 k-points): 26 s on 16 vCPUs (AMD EPYC).", "HSE06 single point, 3 runs: from 29 s (12 atoms, 96 k-points) to 2.6 min (72 atoms, 4 k-points, cell with vacuum) on 16 vCPUs, summing to 4.3 min.", "Together these used 11 vCPU-hours.", "These runs were for 4 cuts of its faces together."]}}